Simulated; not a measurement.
{"formula": "Fe3Co5", "space_group": "Cmmm", "property": "Bader charges", "method": {"name": "r²SCAN, with Bader's analysis of the density", "program": "our DFT code", "known_error": "In our tests on over 100 crystals, our DFT code's and VASP's mean charges of an element differed by 0.01 e in the median, and by about 0.3 e at most, in perchlorates, where our DFT code's match a calculation with all the electrons."}, "notes": ["Sites are numbered by element in the order of the structure's list, and are given only where an element's atoms differ by 0.05 e or more.", "A Bader charge is not an oxidation state: in a salt it's usually smaller, and in an alloy it also counts how the atoms share the space.", "Our own script averages the atoms' charges, and gives any maximum of the density on a bond between two like atoms of a non-metal or metalloid to those atoms.", "Electrons between the atoms, as in an electride, count as an atom's unless the density has a maximum there.", "The remaining notes are on the crystal's structure and ground state.", "r²SCAN puts the magnetic metals Cr, Fe and Co too low in energy beside many of their compounds, so one that has been made can seem unstable, most of all where that element is among its competing phases.", "r²SCAN can give a metal moments that are too large, or that the real one lacks, and can choose the wrong order."], "structure": {"cell": {"a": 5.664, "b": 7.989, "c": 3.997}, "sites": [["Fe", "2a", 0, 0, 0], ["Fe", "4j", 0, 0.2508, 0.5], ["Co", "2b", 0.5, 0, 0], ["Co", "4e", 0.25, 0.25, 0], ["Co", "4h", 0.2494, 0, 0.5]], "relaxed_in": "r²SCAN", "starting_structure": "a calculated one from the Alexandria database"}, "values": {"mean_charges_e": {"Fe": 0.26, "Co": -0.16}, "charges_of_unlike_sites_e": {"Co1": -0.02, "Co2": -0.19, "Co3": -0.19}, "mean_basin_volumes_Å3": {"Fe": 10.8, "Co": 11.6}}, "ground_state": {"method": "r²SCAN", "program": "our DFT code", "energy_above_hull_meV_per_atom": 15, "magnetic_order": "ferromagnetic"}, "run_times": {"this_property": ["Our DFT code, r²SCAN single point with Bader charges (8 atoms, 1,000 k-points, spin-polarised): 44 s on 16 vCPUs (AMD EPYC)."]}}